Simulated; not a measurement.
{"formula": "YbIn2Se4", "space_group": "Cccm", "property": "infrared spectrum", "method": {"name": "r²SCAN+rVV10, from the harmonic vibrations at Γ and the Born charges, with the response to a field in r²SCAN", "program": "dft", "known_error": "In our tests of r²SCAN on 200 measured infrared and Raman lines of 41 crystals, half of the frequencies were within 1.6% and nine in ten within 7%, soft ones worst, but no intensity was compared with a measurement."}, "notes": ["By symmetry, the optical modes are 5Ag + 6B1g + 5B2g + 5B3g, seen in Raman spectra alone; 3B1u + 6B2u + 6B3u, seen in infrared spectra alone; and 3Au, seen in neither.", "Only a few kinds of bond are examined in naming a mode's motion, so it may also stretch others.", "The lines are at their harmonic, transverse frequencies. Stability away from Γ wasn't calculated. Intensities are areas, averaged over directions and for a mole of the formula as it's written. A relative one has the largest as 100, and is null where symmetry forbids the line. Brackets give the direction of the field that is absorbed. Only the main shares of the kinetic energy are given.", "The remaining notes are on the crystal's structure and ground state.", "r²SCAN binds trivalent Yb too weakly, by about 0.6 eV for each Yb atom beyond its usual error, and divalent YbCl₂ by 0.4, in our tests against measurement.", "r²SCAN puts ytterbium's filled 4f states too high, so the real gap may be much wider than r²SCAN's."], "caution": "Some of these results are doubtful; see the notes after them.", "values": {"infrared_active_lines": 15, "strongest_line_cm-1": null}, "structure": {"cell": {"a": 6.792, "b": 10.431, "c": 10.553}, "sites": [["Yb", "4a", 0, 0, 0.25], ["In", "8l", 0.0049, 0.2808, 0], ["Se", "8k", 0.25, 0.25, 0.1889], ["Se", "8l", 0.2114, 0.936, 0]], "relaxed_in": "r²SCAN+rVV10", "starting_structure": "a calculated one from the Materials Project"}, "ground_state": {"method": "r²SCAN+rVV10", "program": "dft", "energy_above_hull_meV_per_atom": 40, "magnetic_order": "none"}, "notes_on_the_results": {"notes": ["In r²SCAN+rVV10 the gap is only 0.06 eV, under our limit of 0.1 eV, below which the response to a field may not be converged. So the spectrum's numbers are only as calculated, and none but the number of lines counts as a value.", "The second strongest line, at 215 cm⁻¹, is 89% as strong as the strongest, so a small error could make them change places.", "The Born charges, as means over directions and each element's atoms, are 2.32 for Yb, 3.04 for In and −2.10 for Se. A line's dipole needn't follow from the mean Born charges, since their principal values run from 1.79 to 2.65 for Yb, from 2.50 to 3.73 for In and from −2.70 to −1.59 for Se.", "Spin–orbit coupling closes the gap in r²SCAN+rVV10, so these values, which leave it out, may be far off.", "The remaining notes are on the crystal's structure and ground state.", "Spin–orbit coupling takes the ground state's density of states at the Fermi level from 0.00 to 5.67 per eV per atom."]}, "run_times": {"this_property": ["r²SCAN+rVV10 finite-difference Γ-point phonons with their ground state (14 atoms, 108 k-points): 23 min on 16 vCPUs (Intel Xeon).", "r²SCAN DFPT permittivity and Born charges with their ground state (14 atoms, 108 k-points, 600-point k-mesh for the field's response in a reduced basis): 80 min on 16 vCPUs (Intel Xeon).", "r²SCAN DFPT permittivity and Born charges with their ground state (14 atoms, 384 k-points, 2,560-point k-mesh for the field's response in a reduced basis): 72 min on 32 vCPUs (Intel Xeon).", "Together these used 66 vCPU-hours."]}}